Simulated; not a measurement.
{"material": "TaIr on c-BN(110)", "family": "contacts to nitride semiconductors", "design": {"semiconductor": "c-BN", "face": "(110)", "contact": "TaIr"}, "name": "TaIr on c-BN(110)", "semiconductor": "c-BN", "semiconductor_face": "(110)", "contact": "TaIr", "contact_structure": "relaxed from COD 1523600", "contact_space_group": "Pmma", "spin": "none, so any magnetic order is left out", "terminating_element": null, "segregated_element": null, "method": "Periodic cells of alternating semiconductor and contact, each with two interfaces and its own orientation of the contact, which takes the strain. The learned potential PET-MAD chose each cell's endings and arrangement. Our DFT code then relaxed all but the semiconductor's middle in r²SCAN (PAW, 480 eV). A barrier joins r²SCAN's Fermi level to the bulk's HSE06 band edges through the electrostatic potential in that middle, with spin–orbit coupling in the valence edge. It and the interface energy are means of the cell's two interfaces. The interface energy is against the bulk semiconductor and the strained contact, whose strain energy is the learned potential's, at the chemical potentials given, which are in the middle of any range that is left free, and against the pure element for any added atoms. That with no reservoir has each cell at the potentials that favour it least, of those that the two crystals allow. A relaxation has settled once its forces are under 0.12 eV/Å and the next step promises under 0.03 eV, or once they are under 0.35 eV/Å and two steps have gained under 0.03 eV.", "check_against_measurements": {"summary": "This method failed its comparison with measurements on such contacts. Against published electron barriers of 13 contacts on GaN and AlN, it was 1.16 eV off (root mean square), though studies of n-type and p-type layers differ by more than that among themselves. Within one study, the difference between two contacts was 1.00 eV off, which is worse than the 0.42 eV of predicting none. AlGaN₂, BN, most compounds and interface energies are unchecked. That comparison came before the search was made to favour stoichiometric faces, and a rerun of most of its cases was still worse than predicting none. The calculated gaps of GaN and AlN are 3.15 and 5.61 eV, against a measured 3.43 (Liu et al., MRS Proceedings) and 6.02 (Physical Review B 82, 075208, 2010). So these values are this method's, and aren't known to be a real contact's.", "properties": {}}, "notes": ["with one cell, the barrier is that of the arrangement found, and another search could give a different one", "every interface is clean and at 0 K; the search lets the outer 3 to 4 Å of each crystal mix, which for a reactive metal can take up most or all of the contact, as that may be only 11 Å thick", "the search is short and can miss the lowest arrangement, and the barriers have no image lowering or band bending", "the k-mesh is shifted to leave out the zone's centre, so states at a band's very edge aren't sampled; a negative barrier means that the Fermi level lies in the band, and its size is rough", "VASP supplied the band edges' small steps from the k-mesh to the true extrema, and the spin–orbit shift", "in choosing the cells, any more or less N than a stoichiometric face has was priced at whichever end of the semiconductor's range of chemical potentials favours it least"], "electron_barrier_eV": 3.2, "hole_barrier_eV": 2.59, "hse06_band_gap_eV": 5.78, "interface_energy_J_per_m2": 3.58, "interface_energy_with_no_reservoir_J_per_m2": 3.58, "values_are": "means over the cells", "cells_without_a_result": 0, "barrier_standard_error_eV": 0.27, "barrier_standard_error_is": "from the 0.27 eV by which such a contact's cells usually scatter", "chemical_potentials_against_the_elements_eV": {"B": -1.32, "N": -1.32, "Ta": -0.64, "Ir": -0.64}, "cells": [{"contact_face": "(100)", "contact_strains_percent": [5.9, -5.3], "area_angstrom2": 55.4, "formula": "B96Ir24N96Ta24", "electron_barrier_eV": 3.2, "hole_barrier_eV": 2.59, "interface_energy_J_per_m2": 3.58, "k_mesh": [6, 4, 1], "largest_force_eV_per_angstrom": 0.307, "relaxation_settled": true, "thickest_mixed_layer_angstrom": 0.0, "contact_atoms": 48, "contact_atoms_over_3.6_angstrom_from_the_semiconductors": 32, "structure_from_the_learned_potential": {"lattice_angstrom": [[5.11, 0.0, 0.0], [0.0, 10.84, 0.0], [-0.553, -1.792, 34.551]], "species": ["Ta", "Ir", "Ta", "Ir", "Ta", "Ir", "Ta", "Ir", "Ir", "Ta", "Ta", "Ir", "Ta", "Ir", "Ta", "Ir", "N", "N", "B", "B", "B", "B", "N", "N", "N", "B", "B", "N", "B", "N", "N", "N", "B", "N", "B", "N", "B", "B", "N", "B", "N", "N", "B", "B", "N", "N", "B", "B", "B", "N", "B", "N", "B", "N", "B", "N", "B", "B", "N", "N", "B", "B", "N", "N", "B", "B", "B", "B", "B", "B", "N", "N", "N", "N", "N", "N", "N", "N", "N", "N", "N", "N", "B", "B", "B", "B", "B", "B", "N", "N", "N", "N", "N", "N", "B", "B", "B", "B", "B", "B", "N", "N", "N", "N", "N", "N", "B", "B", "B", "B", "B", "B", "N", "N", "N", "N", "N", "N", "B", "B", "B", "B", "B", "B", "N", "N", "N", "N", "N", "N", "B", "B", "B", "B", "B", "B", "N", "N", "N", "N", "N", "N", "B", "B", "B", "B", "B", "B", "N", "N", "N", "B", "N", "B", "B", "N", "N", "B", "B", "B", "N", "N", "B", "B", "N", "N", "N", "B", "B", "N", "B", "B", "B", "N", "N", "B", "B", "B", "N", "N", "B", "B", "N", "N", "B", "N", "N", "B", "B", "B", "B", "N", "N", "N", "B", "N", "N", "B", "B", "N", "N", "N", "B", "B", "B", "B", "N", "N", "Ir", "Ta", "Ir", "Ta", "Ir", "Ta", "Ta", "Ir", "Ir", "Ta", "Ir", "Ta", "Ir", "Ta", "Ir", "Ta", "Ta", "Ta", "Ta", "Ta", "Ir", "Ir", "Ir", "Ir", "Ir", "Ir", "Ir", "Ir", "Ta", "Ta", "Ta", "Ta"], "cartesian_positions_angstrom": [[0.688, 8.98, -13.874], [3.333, 4.918, -13.843], [0.779, 0.829, -13.838], [3.314, 7.62, -13.824], [0.692, 6.279, -13.813], [3.282, 10.35, -13.798], [0.716, 3.55, -13.793], [3.334, 2.206, -13.728], [5.105, 10.325, -11.686], [2.59, 9.009, -11.632], [2.662, 6.265, -11.593], [0.166, 4.927, -11.568], [2.647, 3.576, -11.564], [0.043, 2.179, -11.446], [2.594, 0.848, -11.473], [0.047, 7.672, -11.243], [2.558, 9.856, -9.615], [2.561, 2.673, -9.565], [1.239, 5.488, -9.551], [1.214, 9.033, -9.535], [3.851, 5.499, -9.521], [3.905, 9.056, -9.534], [0.015, 9.928, -9.512], [2.549, 6.291, -9.501], [5.103, 6.366, -9.485], [1.255, 1.884, -9.474], [3.856, 1.87, -9.47], [5.111, 2.665, -9.417], [2.554, 10.806, -8.325], [3.832, 4.515, -8.315], [1.274, 4.511, -8.317], [1.289, 0.865, -8.318], [0.005, 0.0, -8.301], [3.821, 0.856, -8.317], [2.555, 3.632, -8.292], [3.835, 8.125, -8.295], [5.108, 3.651, -8.277], [2.556, 7.245, -8.284], [1.275, 8.121, -8.285], [5.11, 7.25, -8.246], [2.555, 2.707, -7.027], [2.556, 9.929, -7.032], [1.277, 1.799, -7.01], [1.285, 5.428, -7.008], [5.11, 2.705, -7.01], [5.113, 9.94, -7.011], [3.828, 5.434, -7.004], [3.835, 1.797, -7.015], [3.838, 9.037, -7.01], [5.112, 6.326, -6.996], [1.278, 9.036, -7.007], [2.554, 6.334, -7.01], [2.554, -0.007, -5.746], [1.275, 4.508, -5.745], [2.555, 3.606, -5.733], [1.276, 0.894, -5.744], [5.108, 3.613, -5.74], [5.11, -0.006, -5.74], [3.831, 4.51, -5.746], [3.832, 0.895, -5.748], [2.558, 7.23, -5.731], [5.113, 7.235, -5.728], [3.834, 8.13, -5.739], [1.281, 8.13, -5.739], [1.278, 5.421, -4.463], [1.277, 1.801, -4.462], [3.831, 1.802, -4.465], [3.83, 5.418, -4.462], [1.28, 9.031, -4.461], [3.833, 9.03, -4.461], [5.109, 2.707, -4.477], [2.556, 9.934, -4.472], [2.552, 2.702, -4.463], [2.555, 6.322, -4.466], [5.11, 9.934, -4.47], [-0.004, 6.322, -4.472], [3.832, 4.517, -3.194], [3.832, 8.13, -3.194], [3.832, 0.903, -3.194], [1.278, 4.517, -3.194], [1.278, 8.13, -3.194], [1.278, 0.903, -3.194], [0.0, 7.227, -3.194], [0.0, 0.0, -3.194], [0.0, 3.613, -3.194], [2.555, 7.227, -3.194], [2.555, 0.0, -3.194], [2.555, 3.613, -3.194], [0.0, 6.323, -1.916], [0.0, 9.936, -1.916], [0.0, 2.71, -1.916], [2.555, 6.323, -1.916], [2.555, 9.936, -1.916], [2.555, 2.71, -1.916], [1.278, 9.033, -1.916], [1.278, 1.807, -1.916], [1.278, 5.42, -1.916], [3.832, 9.033, -1.916], [3.832, 1.807, -1.916], [3.832, 5.42, -1.916], [1.278, 8.13, -0.639], [1.278, 0.903, -0.639], [1.278, 4.517, -0.639], [3.832, 8.13, -0.639], [3.832, 0.903, -0.639], [3.832, 4.517, -0.639], [2.555, 0.0, -0.639], [2.555, 3.613, -0.639], [2.555, 7.227, -0.639], [5.11, 0.0, -0.639], [5.11, 3.613, -0.639], [5.11, 7.227, -0.639], [2.555, 9.936, 0.639], [2.555, 2.71, 0.639], [2.555, 6.323, 0.639], [0.0, 9.936, 0.639], [0.0, 2.71, 0.639], [0.0, 6.323, 0.639], [3.832, 1.807, 0.639], [3.832, 5.42, 0.639], [3.832, 9.033, 0.639], [1.278, 1.807, 0.639], [1.278, 5.42, 0.639], [1.278, 9.033, 0.639], [3.832, 0.903, 1.916], [3.832, 4.517, 1.916], [3.832, 8.13, 1.916], [1.278, 0.903, 1.916], [1.278, 4.517, 1.916], [1.278, 8.13, 1.916], [0.0, 3.613, 1.916], [0.0, 7.227, 1.916], [0.0, 0.0, 1.916], [2.555, 3.613, 1.916], [2.555, 7.227, 1.916], [2.555, 0.0, 1.916], [0.0, 2.71, 3.194], [0.0, 6.323, 3.194], [0.0, 9.936, 3.194], [2.555, 2.71, 3.194], [2.555, 6.323, 3.194], [2.555, 9.936, 3.194], [1.278, 5.42, 3.194], [1.278, 9.033, 3.194], [1.278, 1.807, 3.194], [3.832, 5.42, 3.194], [3.832, 9.033, 3.194], [3.832, 1.807, 3.194], [1.28, 4.514, 4.463], [1.282, 0.897, 4.47], [3.833, 4.51, 4.463], [5.115, 3.614, 4.463], [3.839, 0.9, 4.463], [2.557, 7.225, 4.464], [0.001, 7.224, 4.465], [1.278, 8.13, 4.475], [3.833, 8.128, 4.473], [2.564, -0.002, 4.465], [2.554, 3.611, 4.466], [5.114, -0.004, 4.462], [0.007, 6.312, 5.736], [2.555, 6.316, 5.736], [1.284, 5.412, 5.728], [3.835, 1.798, 5.737], [2.557, 9.93, 5.744], [2.553, 2.695, 5.743], [5.11, 2.702, 5.741], [3.835, 5.414, 5.734], [1.275, 1.801, 5.734], [5.11, 9.934, 5.744], [1.277, 9.034, 5.747], [3.837, 9.031, 5.748], [5.116, 7.222, 7.004], [1.278, 4.505, 6.998], [3.834, 4.508, 7.01], [2.555, 7.228, 7.005], [2.559, 3.61, 7.006], [2.56, -0.005, 7.01], [1.275, 8.127, 7.01], [1.281, 0.903, 7.011], [5.114, -0.006, 7.012], [5.11, 3.608, 7.012], [3.838, 0.904, 7.028], [3.838, 8.116, 7.026], [1.291, 5.428, 8.252], [0.01, 6.302, 8.282], [2.561, 6.312, 8.285], [3.838, 5.421, 8.29], [1.28, 1.84, 8.282], [3.839, 1.82, 8.298], [1.277, 9.022, 8.306], [2.565, 9.89, 8.309], [5.103, 9.896, 8.318], [5.117, 2.701, 8.324], [3.838, 8.992, 8.324], [2.555, 2.7, 8.321], [1.287, 0.859, 9.424], [2.541, 0.061, 9.467], [0.033, 0.073, 9.477], [1.29, 4.553, 9.498], [3.841, 4.477, 9.512], [1.277, 8.101, 9.513], [2.5, 7.237, 9.532], [0.068, 7.218, 9.536], [2.541, 3.684, 9.532], [0.043, 3.678, 9.558], [3.836, 0.859, 9.574], [3.836, 8.048, 9.621], [1.238, 5.866, 11.252], [3.802, 9.881, 11.47], [1.257, 0.376, 11.459], [3.758, 1.77, 11.569], [1.132, 3.122, 11.574], [3.734, 4.463, 11.598], [3.805, 7.207, 11.64], [1.298, 8.523, 11.69], [3.072, 0.409, 13.736], [0.579, 1.762, 13.8], [3.119, 8.553, 13.804], [0.599, 4.492, 13.812], [3.088, 5.824, 13.833], [0.511, 9.882, 13.842], [3.066, 3.121, 13.846], [0.603, 7.193, 13.877], [3.798, 7.198, 16.122], [3.787, 9.91, 16.128], [3.797, 1.759, 16.11], [3.817, 4.469, 16.119], [1.268, 5.827, 16.152], [1.254, 8.545, 16.138], [1.258, 0.412, 16.131], [1.233, 3.119, 16.12], [4.584, 5.83, 18.406], [4.599, 8.548, 18.422], [4.596, 0.416, 18.429], [4.621, 3.122, 18.439], [2.048, 7.202, 18.435], [2.06, 9.914, 18.427], [2.05, 1.763, 18.446], [2.033, 4.474, 18.435]]}, "structure_relaxed_in_r2scan": {"lattice_angstrom": [[5.11, 0.0, 0.0], [0.0, 10.84, 0.0], [-0.521, -1.786, 34.544]], "species": ["Ta", "Ir", "Ta", "Ir", "Ta", "Ir", "Ta", "Ir", "Ir", "Ta", "Ta", "Ir", "Ta", "Ir", "Ta", "Ir", "N", "N", "B", "B", "B", "B", "N", "N", "N", "B", "B", "N", "B", "N", "N", "N", "B", "N", "B", "N", "B", "B", "N", "B", "N", "N", "B", "B", "N", "N", "B", "B", "B", "N", "B", "N", "B", "N", "B", "N", "B", "B", "N", "N", "B", "B", "N", "N", "B", "B", "B", "B", "B", "B", "N", "N", "N", "N", "N", "N", "N", "N", "N", "N", "N", "N", "B", "B", "B", "B", "B", "B", "N", "N", "N", "N", "N", "N", "B", "B", "B", "B", "B", "B", "N", "N", "N", "N", "N", "N", "B", "B", "B", "B", "B", "B", "N", "N", "N", "N", "N", "N", "B", "B", "B", "B", "B", "B", "N", "N", "N", "N", "N", "N", "B", "B", "B", "B", "B", "B", "N", "N", "N", "N", "N", "N", "B", "B", "B", "B", "B", "B", "N", "N", "N", "B", "N", "B", "B", "N", "N", "B", "B", "B", "N", "N", "B", "B", "N", "N", "N", "B", "B", "N", "B", "B", "B", "N", "N", "B", "B", "B", "N", "N", "B", "B", "N", "N", "B", "N", "N", "B", "B", "B", "B", "N", "N", "N", "B", "N", "N", "B", "B", "N", "N", "N", "B", "B", "B", "B", "N", "N", "Ir", "Ta", "Ir", "Ta", "Ir", "Ta", "Ta", "Ir", "Ir", "Ta", "Ir", "Ta", "Ir", "Ta", "Ir", "Ta", "Ta", "Ta", "Ta", "Ta", "Ir", "Ir", "Ir", "Ir", "Ir", "Ir", "Ir", "Ir", "Ta", "Ta", "Ta", "Ta"], "cartesian_positions_angstrom": [[0.656, 8.962, -13.836], [3.299, 4.879, -13.861], [0.731, 0.806, -13.848], [3.285, 7.589, -13.85], [0.619, 6.26, -13.821], [3.258, 10.321, -13.827], [0.643, 3.514, -13.826], [3.287, 2.173, -13.77], [5.137, 10.291, -11.686], [2.639, 8.953, -11.647], [2.644, 6.209, -11.614], [0.157, 4.9, -11.602], [2.631, 3.496, -11.578], [0.038, 2.153, -11.464], [2.608, 0.779, -11.502], [0.0, 7.641, -11.272], [2.571, 9.867, -9.643], [2.573, 2.684, -9.553], [1.244, 5.495, -9.552], [1.218, 9.05, -9.537], [3.862, 5.488, -9.532], [3.921, 9.06, -9.533], [0.023, 9.938, -9.517], [2.562, 6.291, -9.527], [5.11, 6.376, -9.496], [1.264, 1.889, -9.474], [3.869, 1.882, -9.469], [5.12, 2.662, -9.437], [2.561, 10.818, -8.338], [3.839, 4.517, -8.317], [1.277, 4.517, -8.321], [1.295, 0.875, -8.322], [0.011, 0.004, -8.314], [3.833, 0.868, -8.32], [2.56, 3.633, -8.301], [3.839, 8.131, -8.297], [5.114, 3.654, -8.296], [2.561, 7.245, -8.312], [1.282, 8.127, -8.295], [5.114, 7.253, -8.266], [2.561, 2.714, -7.025], [2.563, 9.936, -7.041], [1.286, 1.806, -7.018], [1.283, 5.432, -7.021], [5.115, 2.706, -7.02], [5.117, 9.94, -7.017], [3.835, 5.433, -7.018], [3.836, 1.804, -7.021], [3.839, 9.037, -7.021], [5.114, 6.329, -7.005], [1.284, 9.039, -7.02], [2.558, 6.33, -7.023], [2.558, 0.002, -5.758], [1.281, 4.52, -5.744], [2.558, 3.619, -5.747], [1.282, 0.907, -5.744], [5.114, 3.615, -5.748], [5.116, -0.0, -5.751], [3.836, 4.518, -5.746], [3.837, 0.906, -5.746], [2.557, 7.232, -5.748], [5.111, 7.234, -5.739], [3.834, 8.136, -5.74], [1.28, 8.135, -5.741], [1.278, 5.425, -4.463], [1.281, 1.81, -4.464], [3.835, 1.809, -4.465], [3.832, 5.424, -4.465], [1.279, 9.037, -4.466], [3.832, 9.038, -4.466], [5.112, 2.712, -4.475], [2.555, 9.942, -4.477], [2.558, 2.713, -4.475], [2.555, 6.326, -4.474], [5.111, 9.941, -4.474], [-0.0, 6.326, -4.472], [3.832, 4.517, -3.194], [3.832, 8.13, -3.194], [3.832, 0.903, -3.194], [1.278, 4.517, -3.194], [1.278, 8.13, -3.194], [1.278, 0.903, -3.194], [0.0, 7.227, -3.194], [0.0, 0.0, -3.194], [0.0, 3.613, -3.194], [2.555, 7.227, -3.194], [2.555, 0.0, -3.194], [2.555, 3.613, -3.194], [0.0, 6.323, -1.916], [0.0, 9.936, -1.916], [0.0, 2.71, -1.916], [2.555, 6.323, -1.916], [2.555, 9.936, -1.916], [2.555, 2.71, -1.916], [1.278, 9.033, -1.916], [1.278, 1.807, -1.916], [1.278, 5.42, -1.916], [3.832, 9.033, -1.916], [3.832, 1.807, -1.916], [3.832, 5.42, -1.916], [1.278, 8.13, -0.639], [1.278, 0.903, -0.639], [1.278, 4.517, -0.639], [3.832, 8.13, -0.639], [3.832, 0.903, -0.639], [3.832, 4.517, -0.639], [2.555, 0.0, -0.639], [2.555, 3.613, -0.639], [2.555, 7.227, -0.639], [5.11, 0.0, -0.639], [5.11, 3.613, -0.639], [5.11, 7.227, -0.639], [2.555, 9.936, 0.639], [2.555, 2.71, 0.639], [2.555, 6.323, 0.639], [0.0, 9.936, 0.639], [0.0, 2.71, 0.639], [0.0, 6.323, 0.639], [3.832, 1.807, 0.639], [3.832, 5.42, 0.639], [3.832, 9.033, 0.639], [1.278, 1.807, 0.639], [1.278, 5.42, 0.639], [1.278, 9.033, 0.639], [3.832, 0.903, 1.916], [3.832, 4.517, 1.916], [3.832, 8.13, 1.916], [1.278, 0.903, 1.916], [1.278, 4.517, 1.916], [1.278, 8.13, 1.916], [0.0, 3.613, 1.916], [0.0, 7.227, 1.916], [0.0, 0.0, 1.916], [2.555, 3.613, 1.916], [2.555, 7.227, 1.916], [2.555, 0.0, 1.916], [0.0, 2.71, 3.194], [0.0, 6.323, 3.194], [0.0, 9.936, 3.194], [2.555, 2.71, 3.194], [2.555, 6.323, 3.194], [2.555, 9.936, 3.194], [1.278, 5.42, 3.194], [1.278, 9.033, 3.194], [1.278, 1.807, 3.194], [3.832, 5.42, 3.194], [3.832, 9.033, 3.194], [3.832, 1.807, 3.194], [1.278, 4.516, 4.468], [1.278, 0.901, 4.472], [3.832, 4.515, 4.469], [5.11, 3.615, 4.466], [3.835, 0.903, 4.47], [2.554, 7.23, 4.468], [0.002, 7.23, 4.468], [1.278, 8.137, 4.475], [3.833, 8.133, 4.477], [2.558, -0.001, 4.469], [2.555, 3.614, 4.468], [5.11, -0.0, 4.467], [-0.003, 6.322, 5.739], [2.555, 6.324, 5.739], [1.277, 5.421, 5.738], [3.83, 1.811, 5.742], [2.553, 9.94, 5.752], [2.553, 2.712, 5.749], [5.107, 2.713, 5.748], [3.83, 5.418, 5.746], [1.274, 1.811, 5.742], [5.106, 9.941, 5.749], [1.274, 9.036, 5.754], [3.831, 9.037, 5.758], [5.111, 7.231, 7.016], [1.275, 4.519, 7.007], [3.83, 4.519, 7.024], [2.553, 7.231, 7.017], [2.553, 3.623, 7.022], [2.553, 0.007, 7.021], [1.277, 8.135, 7.018], [1.274, 0.91, 7.019], [5.105, 0.005, 7.021], [5.106, 3.623, 7.025], [3.831, 0.911, 7.022], [3.831, 8.126, 7.036], [1.276, 5.446, 8.269], [-0.005, 6.32, 8.292], [2.554, 6.322, 8.293], [3.829, 5.433, 8.315], [1.274, 1.852, 8.3], [3.831, 1.826, 8.302], [1.271, 9.038, 8.316], [2.56, 9.905, 8.318], [5.094, 9.908, 8.322], [5.111, 2.713, 8.327], [3.829, 9.007, 8.335], [2.552, 2.709, 8.323], [1.271, 0.859, 9.442], [2.522, 0.077, 9.468], [0.02, 0.082, 9.474], [1.28, 4.57, 9.501], [3.827, 4.486, 9.532], [1.263, 8.129, 9.518], [2.476, 7.252, 9.531], [0.066, 7.242, 9.536], [2.528, 3.683, 9.536], [0.035, 3.69, 9.558], [3.821, 0.876, 9.558], [3.824, 8.061, 9.644], [1.281, 5.846, 11.274], [3.783, 9.83, 11.497], [1.25, 0.362, 11.472], [3.763, 1.705, 11.579], [1.124, 3.106, 11.607], [3.745, 4.418, 11.618], [3.753, 7.163, 11.65], [1.257, 8.498, 11.686], [3.106, 0.384, 13.772], [0.638, 1.725, 13.829], [3.134, 8.533, 13.829], [0.66, 4.471, 13.823], [3.106, 5.8, 13.854], [0.549, 9.857, 13.846], [3.092, 3.09, 13.865], [0.627, 7.173, 13.837], [3.822, 7.178, 16.101], [3.803, 9.887, 16.11], [3.806, 1.744, 16.099], [3.829, 4.455, 16.116], [1.257, 5.814, 16.15], [1.276, 8.523, 16.129], [1.263, 0.393, 16.14], [1.24, 3.104, 16.135], [4.611, 5.815, 18.396], [4.591, 8.524, 18.416], [4.605, 0.394, 18.406], [4.628, 3.105, 18.413], [2.047, 7.178, 18.444], [2.065, 9.887, 18.436], [2.062, 1.744, 18.449], [2.039, 4.456, 18.432]]}}], "run_times": ["structure search with the learned potential PET-MAD (240 atoms): 1,416 s on 16 vCPUs (AMD EPYC).", "r²SCAN relaxation in our DFT code (240 atoms): 1,007 s on 16 vCPUs (Intel Xeon).", "r²SCAN single point in our DFT code (240 atoms): 2,494 s on 16 vCPUs (Intel Xeon)."]}